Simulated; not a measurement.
{"formula": "Os", "space_group": "P6_3/mmc", "property": "Bader charges", "method": {"name": "r²SCAN, with Bader's analysis of the density", "program": "our DFT code", "known_error": "In our tests on over 100 crystals, our DFT code's and VASP's mean charges of an element differed by 0.01 e in the median, and by about 0.3 e at most, in perchlorates, where our DFT code's match a calculation with all the electrons."}, "notes": ["A Bader charge is not an oxidation state: in a salt it's usually smaller, and in an alloy it also counts how the atoms share the space.", "Our own script averages the atoms' charges, and gives any maximum of the density on a bond between two like atoms of a non-metal or metalloid to those atoms.", "Electrons between the atoms, as in an electride, count as an atom's unless the density has a maximum there.", "The values leave out spin–orbit coupling."], "structure": {"cell": {"a": 2.738, "c": 4.316}, "sites": [["Os", "2c", "1/3", "2/3", 0.25]], "relaxed_in": "r²SCAN", "starting_structure": "a measured one from the Crystallography Open Database"}, "values": {"mean_charges_e": {"Os": 0.0}, "mean_basin_volumes_Å3": {"Os": 14.0}}, "ground_state": {"method": "r²SCAN", "program": "our DFT code", "energy_above_hull_meV_per_atom": 0, "magnetic_order": "none"}, "run_times": {"this_property": ["Our DFT code, r²SCAN single point with Bader charges (2 atoms, 8,640 k-points): 6 s on 4 vCPUs (AMD EPYC)."]}}